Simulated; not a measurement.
{"formula": "Sr2PtGa3Al4", "space_group": "P-4m2", "property": "Bader charges", "method": {"name": "r²SCAN, with Bader's analysis of the density", "program": "our DFT code", "known_error": "In our tests on over 100 crystals, our DFT code's and VASP's mean charges of an element differed by 0.01 e in the median, and by about 0.3 e at most, in perchlorates, where our DFT code's match a calculation with all the electrons."}, "notes": ["Sites are numbered by element in the order of the structure's list, and are given only where an element's atoms differ by 0.05 e or more.", "A Bader charge is not an oxidation state: in a salt it's usually smaller, and in an alloy it also counts how the atoms share the space.", "Our own script averages the atoms' charges, and gives any maximum of the density on a bond between two like atoms of a non-metal or metalloid to those atoms.", "Electrons between the atoms, as in an electride, count as an atom's unless the density has a maximum there.", "The values leave out spin–orbit coupling."], "structure": {"cell": {"a": 4.332, "c": 10.99}, "sites": [["Sr", "2g", 0, 0.5, 0.2439], ["Pt", "1a", 0, 0, 0], ["Ga", "1b", 0.5, 0.5, 0], ["Ga", "2g", 0, 0.5, 0.6399], ["Al", "1c", 0.5, 0.5, 0.5], ["Al", "1d", 0, 0, 0.5], ["Al", "2g", 0, 0.5, 0.8786]], "relaxed_in": "r²SCAN", "starting_structure": "a calculated one from the Alexandria database"}, "values": {"mean_charges_e": {"Sr": 1.35, "Pt": -2.43, "Ga": -1.62, "Al": 1.15}, "charges_of_unlike_sites_e": {"Ga1": -1.02, "Ga2": -1.92, "Al1": 0.88, "Al2": 0.87, "Al3": 1.42}, "mean_basin_volumes_Å3": {"Sr": 18.8, "Pt": 32.1, "Ga": 28.5, "Al": 12.7}}, "ground_state": {"method": "r²SCAN", "program": "our DFT code", "energy_above_hull_meV_per_atom": 95, "magnetic_order": "none"}, "run_times": {"this_property": ["Our DFT code, r²SCAN single point with Bader charges (10 atoms, 432 k-points): 41 s on 4 vCPUs (AMD EPYC)."]}}